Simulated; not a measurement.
{"material": "amorphous SiO₂/largely crystalline HfO₂ with an oxide layer of 50% In and 50% Li, at 3.6×10¹⁴ cations/cm²", "family": "thinner and thicker dipole layers between amorphous silica and largely crystalline hafnia", "design": {"dopant": "Li", "codopant": "In", "share": 50, "cations": 4}, "added_cations_1e14_per_cm2": {"In": 1.81, "Li": 1.81}, "method": "Learned potentials made this structure. NEP89 quenched the two films, and PET-MAD relaxed them, and then, with every mass set to 25 u, melted the middle of the stack at 5000 K, held it at 3200 K for 4.5 ps, cooled it to 1400 K in 9 ps and then to 100 K, and relaxed it. r²SCAN at 500 eV (PAW, Γ point, dipole correction) then relaxed it for up to 12 steps, towards 0.12 eV/Å. Atoms tagged 0 stayed where the potentials put them, and those tagged 2 moved as one body. The undoped stacks' and crystalline oxides' values were calculated beforehand in the DFT code, with the same PAW files. A threshold shift is the vacuum step of a blank, which is the same stack with a layer of HfO₂, less this stack's. The blank's layer has as many cations as this one. What HSE06 adds to the blank is taken from a blank with eight. No cell was tested for whether bonds still join the silica to the hafnia.", "check_against_measurements": "At this dose the method failed its check. With La, Al and Y, mean shifts from the blank were 0.165 V off, where predicting no shift gives 0.166, though the three came out in the measured order. From the stack with no layer, which wasn't the check's zero, they were 0.05 V off. The measured values were interpolated or scaled from other doses, and the other elements and quantities are unchecked at this one. No measured shift was compared for In. No measured shift was compared for Li.", "limits": "There is no silicon channel, gate metal or fixed charge, and the layer was put at the interface by hand. The potentials have no explicit long-range electrostatics. PET-MAD's energies favour large dipoles more than r²SCAN's do, so it probably exaggerates differences between layers. The slab's free faces can set its gap. The melt's height is fixed by an assumed volume for each oxide, which the added thickness mostly repeats.", "note": "This is one small glass. Its step scatters from glass to glass by 0.6 to 1.2 V, depending on the layer, so only the mean of many is a prediction. A state's shares are as the DFT code divides it among the atoms, and another division would give other shares.", "zero_of_the_shifts": "The blank only adds HfO₂ to HfO₂, which should shift nothing, yet its vacuum step lies 0.21 ± 0.05 V from that of the stack with no layer, for an unknown cause. So the zero of these shifts is unsure by about that much, and those from the blank were mostly more negative than the measured ones.", "threshold_shift_of_all_cells_V": {"mean": -0.477, "standard_error": 0.083, "cells": 128, "mean_from_the_stack_with_no_layer": -0.264}, "r2SCAN": {"vacuum_step_hafnia_less_silica_eV": 0.038, "slab_gap_eV": 3.262, "highest_filled_state_shares": {"Si": 0.0, "O": 0.96, "Hf": 0.04, "Li": 0.0, "In": 0.0}, "lowest_empty_state_shares": {"Si": 0.06, "O": 0.58, "Hf": 0.06, "Li": 0.01, "In": 0.29}, "threshold_shift_V": -1.481, "largest_force_left_eV_per_angstrom": 0.092, "dopants": {"In": {"effective_coordination_number": 4.29, "oxygen_bond_angstrom": 2.084, "share_of_its_oxygens_on_Si": 0.62, "share_of_its_oxygens_on_Hf": 0.38}, "Li": {"effective_coordination_number": 3.1, "oxygen_bond_angstrom": 1.918, "share_of_its_oxygens_on_Si": 0.71, "share_of_its_oxygens_on_Hf": 0.57}}, "Si_O_Si_bridges": 42, "oxygens_on_one_Si": 12, "O_O_bonds": 0}, "structure_from_the_learned_potentials": {"cell_angstrom": [10.5, 10.5, 27.0], "elements": "Si O O O O O O Si O Si O O Si O Si Si O O O O O O O Si O Si Si Si O Si O O Si O Si O O O Si Si O O O O O O Si Si O O O O O O Si Si O O O O O Si Si O O O O Si O Si O Si Hf O O Hf O O Hf Hf Hf O O Hf O O Hf O O O O O O Hf Hf O O Hf O O O O O O O O Hf O O Hf O O Hf Hf O O Hf O O O O O O Hf O Hf O O O Hf O O O Hf Hf Hf Hf O O O O O Hf Hf O Li O O In Li O In", "tags": "11101010101011101001100101010110001111101001011000011100110100110100000121111222111222112121221211121112111222122122121122212111121221212121222211111111", "positions_angstrom": [[3.636, 6.116, 16.031], [4.39, 0.734, 11.75], [0.101, 9.004, 11.611], [4.388, 4.452, 5.952], [2.761, 8.262, 11.73], [7.135, 4.186, 5.885], [2.718, 2.822, 11.704], [8.097, 5.47, 6.261], [6.47, 1.357, 14.393], [2.338, 1.19, 5.696], [6.539, 1.428, 9.672], [5.652, 2.505, 7.33], [5.742, 7.448, 9.482], [7.049, 6.482, 9.754], [0.171, 5.747, 12.533], [0.326, 8.301, 8.322], [8.107, 8.11, 11.736], [5.387, 7.601, 7.93], [7.51, 8.94, 6.863], [7.39, 2.248, 12.067], [3.683, 5.917, 12.618], [2.685, 3.723, 7.664], [7.8, 0.941, 7.454], [1.197, 3.175, 11.127], [9.202, 10.196, 5.308], [6.66, 2.695, 10.678], [0.176, 9.542, 5.639], [4.052, 7.242, 11.814], [9.549, 5.746, 5.56], [3.949, 2.0, 10.907], [10.205, 6.553, 11.207], [5.148, 8.707, 5.668], [6.307, 1.23, 8.101], [0.181, 9.492, 7.253], [1.668, 9.165, 10.93], [2.088, 5.811, 16.572], [9.51, 8.218, 9.323], [4.45, 6.88, 10.267], [7.345, 5.102, 8.981], [5.132, 10.328, 5.924], [8.44, 7.394, 15.176], [1.743, 5.409, 5.724], [5.978, 4.854, 8.166], [1.27, 4.699, 11.854], [0.517, 6.892, 7.531], [3.474, 1.787, 9.368], [6.613, 8.794, 11.712], [0.481, 6.482, 5.957], [0.49, 7.967, 5.172], [2.345, 2.781, 5.239], [3.814, 0.568, 5.379], [6.188, 8.87, 10.141], [1.541, 8.66, 9.377], [0.026, 2.39, 11.846], [2.765, 4.144, 6.094], [6.256, 7.944, 6.599], [7.594, 3.883, 10.049], [6.805, 10.204, 12.405], [8.501, 5.274, 7.836], [5.134, 3.154, 10.925], [6.557, 0.323, 5.261], [7.849, 10.387, 6.192], [7.444, 0.96, 13.157], [1.797, 0.219, 11.27], [1.267, 0.123, 5.067], [1.168, 2.895, 9.525], [5.297, 0.058, 7.55], [2.272, 2.344, 8.41], [1.971, 1.234, 7.28], [5.749, 4.013, 6.776], [7.004, 6.656, 5.981], [9.494, 7.971, 10.933], [10.004, 2.177, 21.498], [4.761, 0.096, 17.658], [5.204, 2.479, 16.801], [9.522, 5.566, 18.209], [7.814, 0.663, 18.136], [3.606, 3.926, 21.924], [2.164, 7.425, 20.403], [4.755, 5.674, 21.491], [8.731, 5.538, 14.719], [1.528, 3.969, 14.588], [10.434, 3.82, 18.259], [10.002, 5.676, 21.506], [6.004, 5.675, 19.906], [6.046, 0.424, 21.872], [8.849, 2.45, 17.764], [2.591, 3.687, 18.192], [8.855, 7.428, 21.933], [2.538, 2.019, 16.214], [8.858, 0.433, 21.933], [6.766, 9.218, 16.451], [8.856, 3.925, 21.928], [4.753, 9.172, 21.496], [8.601, 8.427, 16.782], [0.754, 9.17, 19.921], [4.618, 10.034, 15.043], [5.839, 3.268, 15.106], [10.466, 1.877, 16.607], [0.797, 3.928, 21.871], [7.9, 7.111, 18.164], [10.386, 7.157, 17.276], [7.864, 4.169, 18.299], [3.282, 9.173, 20.109], [4.313, 2.718, 13.833], [9.369, 4.87, 12.95], [1.176, 7.587, 15.754], [8.533, 2.178, 20.109], [0.798, 0.426, 21.871], [7.419, 7.427, 20.399], [7.623, 2.432, 16.223], [3.606, 7.424, 21.923], [10.005, 9.176, 21.508], [1.247, 3.664, 16.609], [8.532, 9.179, 20.122], [3.278, 5.675, 20.107], [6.45, 0.698, 16.629], [0.761, 2.176, 19.915], [1.708, 0.287, 14.296], [2.343, 9.007, 16.716], [0.752, 5.679, 19.919], [3.285, 2.174, 20.114], [6.047, 3.931, 21.871], [3.61, 1.95, 17.94], [3.607, 0.423, 21.927], [4.385, 8.882, 16.552], [9.748, 4.803, 16.187], [6.969, 4.777, 14.649], [0.512, 6.618, 13.881], [7.42, 0.428, 20.405], [4.691, 6.813, 17.062], [8.531, 5.678, 20.118], [6.046, 7.421, 21.867], [3.058, 4.235, 13.473], [7.417, 3.928, 20.399], [1.284, 0.342, 16.413], [4.753, 2.175, 21.503], [5.403, 7.97, 12.438], [6.007, 2.181, 19.921], [10.347, 9.357, 16.025], [0.796, 7.427, 21.881], [6.007, 9.171, 19.914], [2.168, 3.924, 20.398], [2.17, 0.424, 20.4], [2.132, 0.597, 18.277], [8.986, 3.231, 12.271], [3.25, 7.402, 15.091], [4.199, 4.804, 15.248], [0.308, 0.522, 12.769], [6.157, 6.029, 18.051], [8.958, 0.733, 13.575], [3.693, 0.653, 13.666]]}, "structure_after_r2SCAN": {"cell_angstrom": [10.5, 10.5, 27.0], "elements": "Si O O O O O O Si O Si O O Si O Si Si O O O O O O O Si O Si Si Si O Si O O Si O Si O O O Si Si O O O O O O Si Si O O O O O O Si Si O O O O O Si Si O O O O Si O Si O Si Hf O O Hf O O Hf Hf Hf O O Hf O O Hf O O O O O O Hf Hf O O Hf O O O O O O O O Hf O O Hf O O Hf Hf O O Hf O O O O O O Hf O Hf O O O Hf O O O Hf Hf Hf Hf O O O O O Hf Hf O Li O O In Li O In", "tags": "11101010101011101001100101010110001111101001011000011100110100110100000121111222111222112121221211121112111222122122121122212111121221212121222211111111", "positions_angstrom": [[3.449, 5.974, 15.925], [4.413, 0.723, 11.634], [0.114, 8.864, 11.59], [4.388, 4.452, 5.952], [2.776, 8.157, 11.704], [7.135, 4.186, 5.885], [2.668, 2.762, 11.622], [8.097, 5.47, 6.261], [6.303, 1.194, 14.351], [2.338, 1.19, 5.696], [6.552, 1.434, 9.666], [5.652, 2.505, 7.33], [5.729, 7.409, 9.472], [7.056, 6.473, 9.742], [0.01, 5.593, 12.412], [0.326, 8.301, 8.322], [8.101, 8.071, 11.706], [5.387, 7.601, 7.93], [7.51, 8.94, 6.863], [7.271, 2.233, 12.098], [3.67, 5.768, 12.5], [2.685, 3.723, 7.664], [7.8, 0.941, 7.454], [1.125, 3.076, 11.074], [9.202, 10.196, 5.308], [6.639, 2.707, 10.677], [0.176, 9.542, 5.639], [4.051, 7.123, 11.768], [9.549, 5.746, 5.56], [3.953, 2.009, 10.85], [10.074, 6.422, 11.083], [5.148, 8.707, 5.668], [6.307, 1.23, 8.101], [0.181, 9.492, 7.253], [1.688, 9.066, 10.924], [1.916, 5.687, 16.494], [9.497, 8.237, 9.292], [4.434, 6.806, 10.208], [7.348, 5.088, 8.984], [5.132, 10.328, 5.924], [8.339, 7.38, 15.052], [1.743, 5.409, 5.724], [5.978, 4.854, 8.166], [1.156, 4.602, 11.742], [0.517, 6.892, 7.531], [3.494, 1.791, 9.314], [6.59, 8.707, 11.694], [0.481, 6.482, 5.957], [0.49, 7.967, 5.172], [2.345, 2.781, 5.239], [3.814, 0.568, 5.379], [6.153, 8.831, 10.133], [1.553, 8.607, 9.36], [-0.016, 2.244, 11.78], [2.765, 4.144, 6.094], [6.256, 7.944, 6.599], [7.586, 3.868, 10.034], [6.762, 10.124, 12.36], [8.501, 5.274, 7.836], [5.108, 3.188, 10.861], [6.557, 0.323, 5.261], [7.849, 10.387, 6.192], [7.314, 0.9, 13.12], [1.806, 0.113, 11.279], [1.267, 0.123, 5.067], [1.115, 2.818, 9.471], [5.297, 0.058, 7.55], [2.272, 2.344, 8.41], [1.971, 1.234, 7.28], [5.749, 4.013, 6.776], [7.004, 6.656, 5.981], [9.466, 7.892, 10.884], [9.86, 2.025, 21.292], [4.592, -0.024, 17.316], [5.149, 2.398, 16.731], [9.391, 5.46, 18.026], [7.806, 0.436, 17.917], [3.462, 3.773, 21.718], [2.02, 7.272, 20.196], [4.611, 5.522, 21.284], [8.593, 5.528, 14.563], [1.405, 3.865, 14.418], [10.313, 3.713, 18.045], [9.858, 5.524, 21.3], [5.86, 5.522, 19.7], [5.902, 0.271, 21.666], [8.782, 2.317, 17.615], [2.467, 3.546, 18.002], [8.711, 7.275, 21.727], [2.461, 1.885, 16.025], [8.714, 0.28, 21.726], [6.596, 9.112, 16.234], [8.712, 3.772, 21.722], [4.609, 9.019, 21.29], [8.463, 8.382, 16.687], [0.61, 9.017, 19.715], [4.422, 9.683, 14.618], [5.749, 3.176, 15.037], [10.37, 1.769, 16.423], [0.653, 3.775, 21.665], [7.739, 6.977, 17.966], [10.231, 7.098, 17.165], [7.751, 4.014, 18.106], [3.138, 9.02, 19.902], [4.248, 2.616, 13.722], [9.224, 4.702, 12.831], [1.009, 7.477, 15.623], [8.39, 2.025, 19.903], [0.654, 0.274, 21.665], [7.276, 7.274, 20.193], [7.556, 2.308, 16.068], [3.462, 7.272, 21.717], [9.861, 9.023, 21.302], [1.136, 3.533, 16.431], [8.389, 9.026, 19.916], [3.134, 5.522, 19.901], [6.375, 0.588, 16.509], [0.617, 2.023, 19.709], [1.596, 0.189, 14.162], [2.228, 8.881, 16.478], [0.608, 5.527, 19.713], [3.141, 2.021, 19.908], [5.903, 3.779, 21.665], [3.494, 1.816, 17.759], [3.463, 0.27, 21.721], [4.29, 8.741, 16.245], [9.63, 4.774, 15.992], [6.844, 4.716, 14.603], [0.298, 6.513, 13.734], [7.276, 0.275, 20.198], [4.533, 6.708, 16.888], [8.388, 5.525, 19.912], [5.902, 7.268, 21.661], [2.992, 4.137, 13.393], [7.273, 3.775, 20.193], [1.176, 0.21, 16.242], [4.609, 2.022, 21.297], [5.425, 7.806, 12.391], [5.863, 2.029, 19.714], [10.218, 9.262, 15.866], [0.652, 7.274, 21.674], [5.863, 9.018, 19.708], [2.024, 3.772, 20.192], [2.026, 0.271, 20.194], [2.02, 0.454, 18.086], [9.033, 2.872, 12.68], [3.029, 7.165, 14.892], [4.054, 4.65, 15.187], [0.191, 0.372, 12.682], [6.026, 5.901, 17.841], [8.859, 0.795, 13.504], [3.562, 0.569, 13.488]]}, "run_times": ["melt and quench of 2 cells with the learned potential PET-MAD, 64 runs (152 atoms): 3,425 to 6,943 s each on 4 vCPUs (AMD EPYC, Intel Xeon).", "r²SCAN relaxation, 128 runs (152 atoms): 103 to 882 s each on 16 vCPUs (AMD EPYC, Intel Xeon).", "HSE06 single point, 4 runs (152 atoms): 341 to 690 s each on 16 vCPUs (AMD EPYC, Intel Xeon)."]}